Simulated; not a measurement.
{"material": "amorphous B₆₃Sr₃₇ oxide", "family": "silicate glasses and oxynitrides", "design": {"base": "B", "second": "Sr", "second_percent": 37, "third": null, "third_percent": 0, "fourth": null, "fourth_percent": 0, "nitrogen": 0}, "nominal_atomic_percent": {"B": 27.21, "O": 56.8, "Sr": 15.98}, "method": "One cell of this glass, which learned potentials quenched from the melt and DFT then relaxed. One cell's values scatter about the glass's. Springs kept the hot anions from pairing. So fast a quench leaves more disorder than a real glass has, and the composition may really crystallise or unmix. VASP then calculated the cells in r²SCAN+rVV10 at one k-point, without spin. A cell counts as relaxed if no force is over 0.15 eV/Å. A learned potential proposes how the ions follow a strain or a field, and directions in which it slides are pinned. That can leave one cell's modulus a fifth too high. The moduli are Voigt's averages, an upper bound. Neighbours are counted within 1.32 times the cation's usual distance to its three nearest anions, and their means are over the cations. The mean bond length averages each kind of bond's median. The formation energy is from the elements' crystals and molecules, whose runs had their own cutoff and k-meshes, with no correction. The electrons' responses are plain r²SCAN's. The spectrum is of independent electrons on a finer mesh, with the empty bands raised by HSE06's shift. Tauc's line is fitted where α is 30,000 to 200,000 per cm, and no gap is given where it ends well below the cells' lowest transitions. The index is at 633 nm, from ε∞ in a finite field, with that spectrum's dispersion.", "check_against_measurements": {"summary": "Against measurements on dense films and bulk glasses of oxides and oxynitrides, this method's mean error, and its root-mean-square error in a change, were: density 1% low and 5% (45 cases); Young's modulus 18% low and 21% (29 cases); index 1% high and 3% (34 cases); dielectric constant κ 3% low and 37% (76 cases); Tauc gap 13% low and 23% (31 cases, and 1 with no value). Over amorphous materials of all sorts, they were 1% high and 2% for 50 bond lengths, and 1% high and 13% for 53 coordination numbers. No formation energy or thermal conductivity was compared.", "properties": {"density": {"bar": "met", "least_change_taken_as_resolved": "12%"}, "Young's modulus": {"bar": "missed, with an error in a change of 21% (23% among films), against a bar of 11% and 64% for predicting no change", "least_change_taken_as_resolved": "26%"}, "refractive index": {"bar": "missed, with an error in a change of 4.1% among films, against a bar of 3.5% and 19% for predicting no change", "least_change_taken_as_resolved": "7%"}, "dielectric constant κ": {"bar": "missed, with an error in a change of 37% (45% among films), against a bar of 15% and 90% for predicting no change", "least_change_taken_as_resolved": "57%"}, "Tauc gap": {"bar": "missed, with an error in a change of 23%, against a bar of 9% and 39% for predicting no change", "least_change_taken_as_resolved": "26%"}, "mean bond length": {"bar": "missed, with an error in a change of 2.7% among films, against a bar of 2% and 22% for predicting no change", "least_change_taken_as_resolved": "4%"}, "mean coordination number": {"bar": "missed, with an error in a change of 13% (15% among films), against a bar of 10% and 69% for predicting no change", "least_change_taken_as_resolved": "17%"}}}, "atoms_in_the_cell": {"B": 28, "O": 58, "Sr": 16}, "density_g_per_cm3": 3.395, "mean_coordination": 4.955, "mean_bond_length_angstrom": 2.116, "formation_energy_ev_per_atom": -2.881, "static_dielectric_constant": 7.492, "refractive_index": 1.632, "tauc_gap_ev": 6.404, "electronic_dielectric_constant": 2.624, "hse06_gap_between_levels_at_gamma_ev": 5.65, "failures": ["It gave no elastic constants. They came out unstable, which this method's noise can cause."], "structure_from_the_learned_potential": {"cubic_cell_side_angstrom": 10.928, "positions_angstrom": {"B": [[8.702, 5.133, 2.808], [7.187, 5.697, 8.179], [2.562, 8.911, 5.874], [9.379, 2.999, 7.414], [3.809, 2.447, 6.766], [4.025, 4.121, 4.751], [5.839, 2.588, 1.637], [2.566, 0.448, 5.626], [2.218, 10.624, 10.397], [7.23, 10.252, 5.0], [0.826, 2.921, 2.894], [3.016, 2.696, 9.173], [7.917, 3.944, 0.659], [6.393, 7.968, 5.582], [5.706, 5.573, 6.131], [5.655, 8.56, 2.481], [5.186, 5.754, 9.812], [0.064, 8.752, 5.728], [0.662, 6.538, 6.676], [9.536, 9.902, 5.248], [1.539, 6.747, 0.795], [3.433, 8.561, 3.588], [9.066, 10.387, 0.894], [10.371, 8.217, 0.632], [4.389, 7.567, 6.753], [3.977, 1.357, 0.035], [7.039, 10.495, 10.065], [8.482, 1.022, 8.631]], "O": [[0.519, 6.9, 7.964], [9.78, 9.309, 6.467], [2.019, 2.993, 9.986], [3.416, 3.176, 5.526], [5.954, 9.748, 9.867], [1.146, 2.297, 1.844], [8.285, 2.155, 7.817], [7.237, 8.832, 4.982], [2.957, 9.432, 2.696], [0.939, 10.717, 10.752], [6.19, 0.115, 5.107], [0.663, 7.802, 1.168], [9.768, 9.236, 1.362], [6.147, 7.554, 1.691], [10.55, 9.434, 4.442], [2.668, 8.071, 4.665], [6.584, 4.967, 7.143], [9.794, 5.844, 3.073], [9.296, 3.451, 6.146], [6.668, 3.239, 0.746], [0.551, 3.666, 3.857], [4.548, 6.216, 6.74], [6.517, 6.617, 5.368], [3.308, 10.166, 5.651], [5.712, 9.844, 2.17], [5.313, 4.559, 5.188], [8.126, 5.074, 1.454], [9.855, 7.765, 10.412], [4.049, 1.775, 9.629], [4.489, 4.667, 10.175], [1.28, 5.411, 6.262], [4.732, 7.002, 9.707], [8.744, 3.609, 10.613], [6.588, 5.528, 9.454], [2.739, 9.871, 9.42], [3.184, 0.33, 0.395], [10.407, 3.261, 8.245], [0.056, 7.307, 5.626], [1.304, 5.864, 10.718], [2.822, 1.239, 6.761], [4.756, 8.077, 3.528], [9.619, 0.413, 8.837], [8.012, 10.067, 0.018], [8.314, 6.362, 8.062], [9.452, 0.643, 1.287], [8.534, 10.771, 4.924], [5.128, 2.092, 6.949], [5.904, 2.527, 2.946], [7.239, 0.683, 9.232], [4.641, 2.025, 1.04], [5.463, 8.412, 6.498], [1.869, 0.857, 4.574], [3.541, 4.571, 3.579], [3.197, 8.132, 7.028], [7.902, 4.558, 3.754], [1.243, 9.254, 6.312], [3.203, 3.259, 7.929], [2.638, 6.612, 1.587]], "Sr": [[10.137, 5.456, 9.521], [7.069, 2.542, 5.219], [4.43, 0.471, 3.406], [2.88, 4.212, 1.02], [0.176, 9.344, 8.671], [6.17, 3.02, 9.014], [10.671, 1.95, 10.505], [4.057, 8.716, 0.377], [0.736, 10.562, 2.487], [7.383, 7.692, 10.58], [8.943, 5.815, 5.537], [5.812, 5.541, 2.962], [2.675, 5.766, 8.5], [1.269, 6.149, 3.751], [4.644, 10.603, 7.765], [0.978, 2.982, 6.177]]}}, "structure_relaxed_by_dft": {"cubic_cell_side_angstrom": 10.879, "positions_angstrom": {"B": [[8.719, 5.15, 2.707], [7.176, 5.681, 8.121], [2.554, 8.86, 5.868], [9.334, 2.997, 7.373], [3.801, 2.432, 6.74], [4.019, 4.069, 4.705], [5.807, 2.583, 1.651], [2.529, 0.437, 5.62], [2.175, 10.568, 10.35], [7.187, 10.21, 4.96], [0.833, 2.89, 2.921], [3.005, 2.674, 9.13], [7.874, 3.939, 0.611], [6.376, 7.924, 5.532], [5.692, 5.523, 6.081], [5.648, 8.538, 2.481], [5.171, 5.737, 9.757], [0.053, 8.708, 5.709], [0.646, 6.493, 6.657], [9.485, 9.869, 5.232], [1.545, 6.737, 0.81], [3.423, 8.516, 3.588], [9.004, 10.373, 0.945], [10.321, 8.203, 0.659], [4.388, 7.521, 6.736], [3.957, 1.327, 0.037], [6.98, 10.469, 10.054], [8.426, 1.019, 8.585]], "O": [[0.508, 6.852, 7.948], [9.715, 9.269, 6.452], [2.008, 2.965, 9.951], [3.409, 3.135, 5.488], [5.891, 9.718, 9.87], [1.181, 2.282, 1.866], [8.237, 2.143, 7.759], [7.216, 8.789, 4.918], [2.943, 9.392, 2.698], [0.895, 10.653, 10.715], [6.137, 0.109, 5.069], [0.679, 7.804, 1.178], [9.705, 9.209, 1.4], [6.127, 7.531, 1.68], [10.498, 9.397, 4.423], [2.654, 8.016, 4.658], [6.573, 4.927, 7.098], [9.812, 5.861, 2.984], [9.266, 3.449, 6.1], [6.605, 3.296, 0.779], [0.514, 3.642, 3.864], [4.529, 6.165, 6.692], [6.495, 6.571, 5.313], [3.288, 10.117, 5.619], [5.695, 9.825, 2.176], [5.308, 4.511, 5.133], [8.168, 5.103, 1.334], [9.806, 7.749, 10.386], [4.037, 1.75, 9.586], [4.471, 4.643, 10.111], [1.281, 5.373, 6.239], [4.71, 6.985, 9.646], [8.65, 3.521, 10.502], [6.576, 5.522, 9.4], [2.697, 9.821, 9.366], [3.14, 0.318, 0.4], [10.354, 3.262, 8.217], [0.042, 7.265, 5.604], [1.302, 5.845, 10.688], [2.803, 1.22, 6.757], [4.752, 8.046, 3.533], [9.562, 0.405, 8.803], [7.946, 10.063, 0.072], [8.301, 6.352, 7.993], [9.405, 0.674, 1.347], [8.488, 10.753, 4.915], [5.123, 2.074, 6.927], [5.872, 2.515, 2.961], [7.181, 0.683, 9.19], [4.644, 1.968, 1.043], [5.472, 8.361, 6.484], [1.812, 0.857, 4.579], [3.528, 4.519, 3.529], [3.198, 8.092, 7.019], [7.912, 4.549, 3.635], [1.231, 9.206, 6.304], [3.193, 3.25, 7.891], [2.653, 6.595, 1.596]], "Sr": [[10.07, 5.44, 9.524], [7.074, 2.501, 5.177], [4.385, 0.487, 3.392], [2.864, 4.195, 1.018], [0.156, 9.282, 8.641], [6.149, 3.012, 8.972], [10.617, 1.942, 10.47], [4.022, 8.673, 0.39], [0.736, 10.517, 2.482], [7.357, 7.679, 10.532], [8.91, 5.779, 5.457], [5.802, 5.508, 2.913], [2.659, 5.733, 8.462], [1.297, 6.108, 3.748], [4.639, 10.55, 7.732], [0.974, 2.953, 6.164]]}}, "run_times": ["melt and quench on the learned potential PET-MAD-S 1.6 (with VASP's single points, to correct its pressure), 6 runs (97 to 102 atoms): 5,573 to 7,190 s each on 4 vCPUs (AMD EPYC).", "r²SCAN+rVV10 relaxation in VASP, 6 runs (97 to 102 atoms): 400 to 1,805 s each on 16 vCPUs (AMD EPYC, Intel Xeon).", "r²SCAN response to a field in VASP, 4 runs (97 to 102 atoms): 604 to 1,749 s each on 16 vCPUs (AMD EPYC, Intel Xeon).", "r²SCAN+rVV10 force constants in VASP, 4 runs (97 to 102 atoms): 419 to 858 s each on 16 vCPUs (AMD EPYC).", "r²SCAN+rVV10 elastic constants in VASP, 5 runs (97 to 102 atoms): 1,308 to 1,887 s each on 16 vCPUs (AMD EPYC, Intel Xeon).", "HSE06 levels in VASP, 4 runs (97 to 102 atoms): 102 to 195 s each on 16 vCPUs (AMD EPYC, Intel Xeon).", "r²SCAN optical spectrum in VASP, 4 runs (97 to 102 atoms): 403 to 975 s each on 16 vCPUs (AMD EPYC, Intel Xeon).", "r²SCAN+rVV10 elastic constants in VASP, with no result: 1,884 s on 16 vCPUs (AMD EPYC)."]}